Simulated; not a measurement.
{"formula": "Ni5Sb(PO4)6", "space_group": "R3", "property": "magnetic ground state among collinear orders", "method": {"name": "r²SCAN+U (U = 2.4 eV on Ni)", "program": "dft", "known_error": "On oxides and halides with a U in our tests, it told rightly whether a magnet has a net moment or is an antiferromagnet in 158 of 184, missed measured ordered moments by 0.3 μB on average, and gave an order to 10 of 11 that really have none. Its competing phases and elements may have used any of our builds. Put on one zero, their energies agreed within 0.13 meV per atom in nine of ten, but about one magnetic run in fifty ended in another state."}, "notes": ["The moments are spins alone, and a site's is that within a sphere whose radius is about 0.4 of its atom's shortest bond.", "A label such as Ni1 counts that element's sites, in the structure's order.", "The values with spin–orbit coupling rest on a further run, with no atom moved and the spins started along c. All the others leave it out.", "In our tests on oxides of divalent Mn or Ni, the gap in r²SCAN with a U was mostly too narrow, by up to 1.8 eV."], "caution": "Some of these results are doubtful; see the notes after them.", "structure": {"cell": {"a": 8.526, "c": 20.448}, "sites": [["Ni", "3a", 0, 0, 0], ["Ni", "3a", 0, 0, 0.1352], ["Ni", "3a", 0, 0, 0.3568], ["Ni", "3a", 0, 0, 0.4964], ["Ni", "3a", 0, 0, 0.6374], ["Sb", "3a", 0, 0, 0.8542], ["P", "9b", 0.0069, 0.7067, 0.2442], ["P", "9b", 0.0373, 0.3659, 0.4115], ["O", "9b", 0.0054, 0.8297, 0.5696], ["O", "9b", 0.0255, 0.8427, 0.921], ["O", "9b", 0.0173, 0.8097, 0.3062], ["O", "9b", 0.1354, 0.4701, 0.4752], ["O", "9b", 0.1388, 0.6716, 0.8511], ["O", "9b", 0.1655, 0.4482, 0.3535], ["O", "9b", 0.1614, 0.4876, 0.091], ["O", "9b", 0.1779, 0.4673, 0.733]], "relaxed_in": "r²SCAN+U (U = 2.4 eV on Ni)", "starting_structure": "a calculated one from the Alexandria database"}, "values": {"magnetic_order": "antiferromagnetic", "kind_of_order_is_decided_in_this_method": false, "net_moment_μB_per_formula_unit": 0.0, "site_moments_μB": {"Ni1": [1.76, -1.76], "Ni2": [1.76, -1.76], "Ni3": [1.84, -1.84], "Ni4": [1.76, -1.76], "Ni5": [1.52, -1.52], "O3": [0.26, -0.26], "O5": [0.13, -0.13], "O6": [0.18, -0.18], "O7": [0.09, -0.09], "O8": [0.03, -0.03]}, "with_spin_orbit": {"sizes_of_spin_moments_μB": {"Ni": {"from": 1.52, "to": 1.84}, "O": {"from": 0.0, "to": 0.26}}}, "without_it_on_the_same_k_points": {"sizes_of_spin_moments_μB": {"Ni": {"from": 1.52, "to": 1.84}, "O": {"from": 0.0, "to": 0.26}}}, "list_of_orders": [{"order": "spins opposed in all of the Ni1–Ni2 pairs at 2.77 Å, all of the Ni3–Ni4 pairs at 2.89 Å, all of the Ni2–Ni3 pairs at 4.48 Å and all of the Ni1–Ni3 pairs at 4.94 Å", "energy_meV_per_magnetic_atom": -4.2}, {"order": "spins opposed in all of the Ni1–Ni2 pairs at 2.77 Å, none of the Ni3–Ni4 pairs at 2.89 Å, none of the Ni2–Ni3 pairs at 4.48 Å and all of the Ni1–Ni3 pairs at 4.94 Å", "energy_meV_per_magnetic_atom": -3.0}, {"order": "spins opposed in none of the Ni1–Ni2 pairs at 2.77 Å, all of the Ni3–Ni4 pairs at 2.89 Å, all of the Ni2–Ni3 pairs at 4.48 Å and none of the Ni1–Ni3 pairs at 4.94 Å", "energy_meV_per_magnetic_atom": -2.7}, {"order": "the ground state's order (spins opposed in all of the Ni1–Ni2 pairs at 2.77 Å, none of the Ni3–Ni4 pairs at 2.89 Å, none of the Ni2–Ni3 pairs at 4.48 Å and none of the Ni1–Ni3 pairs at 4.94 Å)", "energy_meV_per_magnetic_atom": -2.0}, {"order": "parallel spins", "energy_meV_per_magnetic_atom": 0}]}, "ground_state": {"method": "r²SCAN+U", "program": "dft", "energy_above_hull_meV_per_atom": 115}, "notes_on_the_results": {"notes": ["By their coarse meshes of k-points, the list's energies can be several meV off.", "The magnetic order is undecided, since the lowest states are too close to rank with confidence. One of them has a net moment of 3.0 μB per formula unit, and the values are for another. Spins are opposed in all of the Ni1–Ni2 pairs at 2.76 Å and in none of the Ni3–Ni4 pairs at 2.85 Å.", "This is the lowest state found from 42 collinear starts. The list's distances and energies, per Ni, are from rougher runs with fewer k-points, on the structure relaxed from parallel spins. With the two compared states relaxed and with the full k-points, this state lies 9.5 meV per Ni below parallel spins. The order that is lowest in the list ends 2.4 meV per Ni above this one. The list leaves out further states, from −1.2 up. In the list, the states at −3.0 and 0 are metals.", "The electrons with a U may settle in several states, and this is the lowest that a search found in this cell. A run that starts from free atoms' orbitals, with high parallel spins, ends instead in another insulating state. That lies 4 meV per atom above the lowest state that a search of the orbitals finds, with both on a starting guess that a learned potential had relaxed and DFT hadn't.", "The ground state's band edges weren't searched for again with spin–orbit coupling, so its gap with that may be too wide."]}}